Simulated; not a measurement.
{"formula": "Na3LiBe2F8", "space_group": "P2_1/c", "property": "effective masses", "method": {"name": "r²SCAN without spin–orbit coupling or phonons, as the bare bands' conductivity masses, averaged over each edge's carriers at 300 K", "program": "The DFT code and BoltzTraP2 26.3.1", "known_error": "We have no test on bands as narrow as its holes', whose masses depend strongly on the functional, and whose real carriers often hop as small polarons, while in our tests the electrons' masses of 12 semiconductors were 8% off HSE06's."}, "notes": ["A carrier's mass is the harmonic mean over directions.", "The distance to the next band is the least at one k-point, among the states within 0.1 eV of the edge.", "A density-of-states mass gives the effective density of states at 300 K, and can lie under the conductivity mass where a band isn't parabolic.", "Values are capped at 50 mₑ. A heavier mass is only rough, and the interpolation's noise can make it far too light.", "Coordinates of k are in the reciprocal axes of the conventional cell.", "The remaining notes are on the crystal's structure and ground state.", "The gap of a halide in r²SCAN is typically 25 to 35% too narrow, by our tests."], "values": {"electron_mass_mₑ": 0.63, "electron_masses_by_direction_mₑ": {"along b": 0.63, "along c": 0.63, "normal to the bc plane": 0.64}, "electron_density_of_states_mass_mₑ": 0.63, "effective_density_of_conduction_states_at_300_K_per_cm3": 1.3e+19, "conduction_bottom_at": "Γ", "distance_to_the_next_conduction_band_eV": 1.28, "hole_mass_mₑ": "over 50", "hole_masses_by_direction_mₑ": {"at 23° from [10−1]": 40, "along [101]": "over 50", "along b": "over 50"}, "hole_density_of_states_mass_mₑ": 34, "effective_density_of_valence_states_at_300_K_per_cm3": 4.9e+21, "valence_top_at": "zone-boundary point k = (0.5, 0, 0)", "distance_to_the_next_valence_band_eV": 0.0}, "structure": {"cell": {"a": 6.485, "b": 9.477, "c": 9.914, "beta": 93.74}, "sites": [["Na", "4e", 0.15, 0.1143, 0.4209], ["Na", "4e", 0.139, 0.7233, 0.3607], ["Na", "4e", 0.3323, 0.0646, 0.1102], ["Li", "4e", 0.449, 0.1283, 0.6964], ["Be", "4e", 0.1237, 0.0801, 0.8425], ["Be", "4e", 0.3963, 0.6651, 0.0878], ["F", "4e", 0.0409, 0.0197, 0.2214], ["F", "4e", 0.0581, 0.1597, 0.9675], ["F", "4e", 0.1835, 0.1911, 0.7339], ["F", "4e", 0.1937, 0.5979, 0.0268], ["F", "4e", 0.3192, -0.0077, 0.8866], ["F", "4e", 0.352, 0.7144, 0.688], ["F", "4e", 0.4627, 0.0537, 0.3376], ["F", "4e", 0.4819, 0.2227, 0.532]], "relaxed_in": "r²SCAN", "starting_structure": "a calculated one from the Materials Project"}, "ground_state": {"method": "r²SCAN", "program": "dft", "energy_above_hull_meV_per_atom": 0, "magnetic_order": "none"}, "notes_on_the_results": {"notes": ["Holes, whose edge lies at the zone-boundary point k = (0.5, 0, 0): 40.5 mₑ at 23° from [10−1], 130 along [101] and 140 along b, with a harmonic mean of 75. Their density-of-states mass, with all bands and valleys, is 33.6 mₑ. At the edge's own wavevector, the next band lies 0.01 eV lower. Among the states within 0.1 eV of the edge, that vertical distance falls to zero.", "The interpolation failed our checks on a uniform k-mesh of 90 points, so these masses are from one of 250, with any finer points near the band edges."]}, "run_times": {"this_property": ["r²SCAN single point with band energies, 14 runs (56 atoms, 16 k-points): from 8 s (bands at 1 k-point) to 2.0 min (bands at 320 k-points) on 16 vCPUs (AMD EPYC), summing to 15 min.", "BoltzTraP2, band interpolation and Boltzmann transport, 2 runs (56 atoms, 23 bands): 6 s (312 irreducible k-points) and 11 s (977 irreducible k-points) on 4 vCPUs (AMD EPYC).", "Together these used 4.0 vCPU-hours."]}}